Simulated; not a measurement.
{"material": "amorphous SiO₂/largely crystalline HfO₂ with an oxide layer of 50% La and 50% Lu, at 10.9×10¹⁴ cations/cm²", "family": "thinner and thicker dipole layers between amorphous silica and largely crystalline hafnia", "design": {"dopant": "La", "codopant": "Lu", "share": 50, "cations": 12}, "added_cations_1e14_per_cm2": {"La": 5.44, "Lu": 5.44}, "method": "Learned potentials made this structure. NEP89 quenched the two films, and PET-MAD relaxed them, and then, with every mass set to 25 u, melted the middle of the stack at 5000 K, held it at 3200 K for 4.5 ps, cooled it to 1400 K in 9 ps and then to 100 K, and relaxed it. r²SCAN at 500 eV (PAW, Γ point, dipole correction) then relaxed it for up to 12 steps, towards 0.12 eV/Å. Atoms tagged 0 stayed where the potentials put them, and those tagged 2 moved as one body. The undoped stacks' and crystalline oxides' values were calculated beforehand in the DFT code, with the same PAW files. A threshold shift is the vacuum step of a blank, which is the same stack with a layer of HfO₂, less this stack's. The blank's layer has as many cations as this one. What HSE06 adds to the blank is taken from a blank with eight. No cell was tested for whether bonds still join the silica to the hafnia.", "check_against_measurements": "At this dose the method failed its check. With La, Al and Y, mean shifts from the blank were 0.37 V off, where predicting no shift gives 0.29, though the three came out in the measured order. From the stack with no layer, which wasn't the check's zero, they were 0.20 V off. The measured values were interpolated or scaled from other doses, and the other elements and quantities are unchecked at this one. Measured with La alone, in other stacks: −55 mV for each 10¹⁴/cm² (Suarez-Segovia et al., IEEE Electron Device Letters), and −0.35 V from a cap of unknown dose (Sato et al., VLSI Symposium 2008). No measured shift was compared for Lu.", "limits": "There is no silicon channel, gate metal or fixed charge, and the layer was put at the interface by hand. The potentials have no explicit long-range electrostatics. PET-MAD's energies favour large dipoles more than r²SCAN's do, so it probably exaggerates differences between layers. The slab's free faces can set its gap. The melt's height is fixed by an assumed volume for each oxide, which the added thickness mostly repeats.", "note": "This is one small glass. Its step scatters from glass to glass by 0.6 to 1.2 V, depending on the layer, so only the mean of many is a prediction. A state's shares are as the DFT code divides it among the atoms, and another division would give other shares.", "zero_of_the_shifts": "The blank only adds HfO₂ to HfO₂, which should shift nothing, yet its vacuum step lies 0.41 ± 0.05 V from that of the stack with no layer, for an unknown cause. So the zero of these shifts is unsure by about that much, and those from the blank were mostly more negative than the measured ones.", "threshold_shift_of_all_cells_V": {"mean": -0.626, "standard_error": 0.07, "cells": 127, "mean_from_the_stack_with_no_layer": -0.213}, "r2SCAN": {"vacuum_step_hafnia_less_silica_eV": -1.38, "slab_gap_eV": 4.144, "highest_filled_state_shares": {"O": 0.83, "Si": 0.01, "Hf": 0.01, "La": 0.04, "Lu": 0.12}, "lowest_empty_state_shares": {"O": 0.4, "Si": 0.0, "Hf": 0.6, "La": 0.0, "Lu": 0.0}, "threshold_shift_V": 0.636, "largest_force_left_eV_per_angstrom": 0.086, "dopants": {"La": {"effective_coordination_number": 5.95, "oxygen_bond_angstrom": 2.468, "share_of_its_oxygens_on_Si": 0.48, "share_of_its_oxygens_on_Hf": 0.42}, "Lu": {"effective_coordination_number": 5.41, "oxygen_bond_angstrom": 2.219, "share_of_its_oxygens_on_Si": 0.62, "share_of_its_oxygens_on_Hf": 0.31}}, "Si_O_Si_bridges": 39, "oxygens_on_one_Si": 18, "O_O_bonds": 0}, "structure_from_the_learned_potentials": {"cell_angstrom": [10.5, 10.5, 30.0], "elements": "O O O Si O Si O Si O O O Si Si O Si O Si O O Si O O O Si Si O O O Si Si O Si O Si O Si O Si O Si O O Si O Si O O O O Si O O O O O O O O O O Si O Si O Si O O O O O Si O Hf Hf O Hf O O O O O O Hf O Hf Hf O Hf O Hf O O O O O Hf Hf Hf O O Hf O Hf O O O O Hf Hf O O O Hf O O O Hf O O Hf O O O Hf O O O O O O Hf O Hf O O O Hf O O Hf O O Hf O O O O O La O O O O O La La O O Lu O La La O Lu O O Lu O O Lu La Lu Lu O", "tags": "111010011010001111101001000000111001010101100100101101010011110010001110222112122122121111221112111212121121212122121122212221212111212212121221111111111111111111111111111111", "positions_angstrom": [[2.81, 5.611, 9.799], [4.331, 7.313, 13.861], [4.69, 0.31, 9.75], [3.048, 6.274, 8.351], [5.795, 6.039, 9.835], [3.704, 4.766, 5.886], [3.866, 1.414, 7.396], [9.434, 0.364, 16.468], [9.765, 6.191, 19.537], [5.513, 8.206, 5.271], [6.294, 7.98, 12.387], [8.765, 9.824, 6.204], [5.03, 0.634, 8.213], [2.208, 0.648, 5.447], [3.594, 10.462, 10.911], [6.686, 1.99, 11.91], [5.667, 7.324, 8.881], [0.101, 9.352, 12.406], [8.395, 1.547, 9.775], [8.962, 6.721, 6.395], [4.1, 9.279, 11.928], [8.94, 5.704, 7.674], [10.147, 10.12, 5.359], [4.942, 8.677, 13.2], [7.987, 1.631, 8.19], [7.657, 6.452, 5.424], [0.04, 3.918, 8.832], [5.44, 9.821, 7.321], [5.764, 9.775, 5.714], [8.961, 4.293, 8.471], [3.299, 1.239, 11.863], [7.222, 8.571, 11.139], [0.584, 1.214, 9.256], [3.611, 1.467, 5.796], [2.461, 5.691, 5.283], [8.073, 5.902, 15.342], [8.666, 0.412, 7.393], [7.92, 1.144, 11.287], [1.766, 6.825, 7.529], [0.996, 10.129, 9.09], [6.324, 6.992, 7.468], [7.8, 4.35, 9.657], [3.352, 4.119, 10.202], [6.371, 1.542, 8.263], [6.106, 6.777, 5.863], [9.111, 1.398, 12.344], [8.414, 3.063, 7.541], [5.112, 5.533, 5.46], [2.334, 9.96, 10.012], [1.471, 6.856, 5.92], [6.422, 8.458, 9.723], [0.008, 9.022, 9.77], [4.819, 0.511, 5.119], [4.946, 3.66, 9.991], [8.879, 8.308, 6.8], [3.179, 4.175, 11.827], [3.632, 4.993, 7.506], [3.628, 3.132, 5.473], [1.424, 10.26, 14.713], [0.644, 3.087, 11.255], [10.252, 8.27, 11.239], [6.96, 5.992, 19.164], [1.202, 9.896, 5.866], [1.726, 8.403, 5.386], [6.32, 4.6, 10.287], [1.096, 9.805, 7.47], [4.09, 7.516, 8.549], [7.354, 10.024, 5.387], [6.324, 4.54, 11.883], [2.462, 3.038, 9.405], [0.868, 2.77, 9.706], [10.402, 6.494, 5.653], [4.109, 9.552, 24.447], [9.366, 9.547, 24.459], [5.255, 0.799, 24.881], [2.957, 9.519, 20.79], [1.733, 4.311, 21.199], [0.329, 2.547, 23.062], [1.97, 9.786, 19.08], [5.581, 6.051, 23.062], [5.252, 4.302, 24.876], [4.326, 8.01, 20.605], [4.105, 6.048, 24.446], [8.111, 2.547, 22.876], [5.73, 1.042, 19.23], [1.446, 0.799, 23.344], [6.912, 4.272, 21.162], [0.417, 4.306, 19.497], [4.216, 0.6, 20.524], [8.245, 5.878, 20.751], [0.332, 9.548, 23.064], [8.107, 6.05, 22.875], [1.689, 0.754, 21.238], [9.472, 4.206, 21.008], [4.438, 2.632, 19.175], [1.441, 7.798, 23.34], [5.516, 4.397, 19.241], [3.066, 2.572, 20.691], [7.299, 7.784, 21.102], [2.815, 0.804, 24.82], [0.355, 0.721, 19.587], [0.008, 7.793, 24.874], [3.033, 6.1, 20.63], [5.251, 7.799, 24.878], [5.194, 4.28, 17.194], [5.16, 0.802, 17.296], [8.07, 0.799, 24.838], [5.832, 7.726, 19.27], [4.106, 2.548, 24.449], [5.388, 8.327, 17.405], [2.854, 6.045, 22.857], [9.429, 0.841, 21.089], [1.443, 4.297, 23.342], [2.86, 9.56, 22.859], [5.245, 3.885, 14.227], [5.586, 9.552, 23.067], [8.292, 2.563, 20.78], [9.643, 2.417, 19.215], [2.812, 4.3, 24.815], [9.363, 2.544, 24.459], [0.326, 6.046, 23.059], [3.271, 2.036, 15.508], [8.066, 7.799, 24.832], [6.697, 4.299, 23.358], [0.008, 4.296, 24.877], [2.138, 8.052, 16.567], [2.859, 2.546, 22.858], [4.199, 4.419, 20.826], [2.812, 7.801, 24.81], [6.9, 0.942, 21.139], [8.146, 9.721, 20.76], [9.723, 9.335, 19.632], [9.361, 6.045, 24.458], [1.824, 5.808, 19.064], [8.065, 4.298, 24.832], [8.115, 9.556, 22.876], [5.026, 2.716, 15.946], [0.013, 0.796, 24.879], [1.763, 7.78, 21.152], [6.701, 0.8, 23.361], [8.076, 5.561, 13.735], [5.586, 2.549, 23.068], [6.696, 7.8, 23.359], [7.019, 2.745, 19.04], [0.248, 0.216, 17.452], [5.367, 9.679, 14.372], [8.932, 9.602, 15.603], [8.645, 7.836, 11.161], [8.125, 3.009, 13.798], [10.479, 4.144, 17.545], [6.67, 1.741, 15.298], [6.648, 9.643, 19.347], [6.592, 6.515, 15.543], [1.485, 5.899, 14.381], [0.836, 1.218, 13.028], [2.605, 0.068, 16.593], [0.485, 6.885, 11.675], [9.49, 6.606, 15.753], [1.143, 4.99, 12.438], [7.422, 10.124, 11.348], [0.613, 7.805, 18.489], [0.54, 8.147, 14.474], [8.281, 4.37, 15.926], [0.197, 4.714, 15.55], [9.591, 1.801, 15.672], [8.136, 0.683, 17.46], [5.966, 5.896, 13.471], [4.417, 6.178, 18.932], [1.64, 2.467, 19.316], [6.61, 10.146, 16.073], [4.143, 6.708, 16.408], [8.605, 2.858, 17.388], [4.807, 2.789, 12.401], [0.026, 3.619, 13.767]]}, "structure_after_r2SCAN": {"cell_angstrom": [10.5, 10.5, 30.0], "elements": "O O O Si O Si O Si O O O Si Si O Si O Si O O Si O O O Si Si O O O Si Si O Si O Si O Si O Si O Si O O Si O Si O O O O Si O O O O O O O O O O Si O Si O Si O O O O O Si O Hf Hf O Hf O O O O O O Hf O Hf Hf O Hf O Hf O O O O O Hf Hf Hf O O Hf O Hf O O O O Hf Hf O O O Hf O O O Hf O O Hf O O O Hf O O O O O O Hf O Hf O O O Hf O O Hf O O Hf O O O O O La O O O O O La La O O Lu O La La O Lu O O Lu O O Lu La Lu Lu O", "tags": "111010011010001111101001000000111001010101100100101101010011110010001110222112122122121111221112111212121121212122121122212221212111212212121221111111111111111111111111111111", "positions_angstrom": [[2.806, 5.585, 9.805], [4.462, 7.498, 13.8], [4.656, 0.338, 9.738], [3.048, 6.274, 8.351], [5.894, 6.187, 9.932], [3.704, 4.766, 5.886], [3.866, 1.414, 7.396], [9.777, 0.476, 16.138], [10.106, 6.448, 19.1], [5.513, 8.206, 5.271], [6.336, 8.125, 12.26], [8.765, 9.824, 6.204], [5.03, 0.634, 8.213], [2.208, 0.648, 5.447], [3.538, 10.516, 10.874], [6.514, 1.971, 11.908], [5.677, 7.38, 8.872], [0.011, 9.52, 12.246], [8.361, 1.624, 9.774], [8.962, 6.721, 6.395], [4.091, 9.366, 11.898], [8.94, 5.704, 7.674], [10.147, 10.12, 5.359], [5.05, 8.847, 13.106], [7.987, 1.631, 8.19], [7.657, 6.452, 5.424], [0.04, 3.918, 8.832], [5.44, 9.821, 7.321], [5.764, 9.775, 5.714], [8.961, 4.293, 8.471], [3.177, 1.286, 11.79], [7.26, 8.662, 11.001], [0.606, 1.257, 9.194], [3.611, 1.467, 5.796], [2.461, 5.691, 5.283], [8.296, 6.209, 15.056], [8.666, 0.412, 7.393], [7.811, 1.241, 11.268], [1.766, 6.825, 7.529], [0.992, 10.17, 9.055], [6.324, 6.992, 7.468], [7.841, 4.406, 9.653], [3.469, 4.085, 10.124], [6.371, 1.542, 8.263], [6.106, 6.777, 5.863], [9.015, 1.604, 12.271], [8.414, 3.063, 7.541], [5.112, 5.533, 5.46], [2.306, 9.942, 9.985], [1.471, 6.856, 5.92], [6.428, 8.593, 9.607], [-0.059, 9.095, 9.651], [4.819, 0.511, 5.119], [5.037, 3.806, 9.748], [8.879, 8.308, 6.8], [3.34, 4.126, 11.754], [3.632, 4.993, 7.506], [3.628, 3.132, 5.473], [1.757, 10.376, 14.383], [0.761, 3.138, 11.169], [10.212, 8.389, 11.118], [7.305, 6.285, 18.776], [1.202, 9.896, 5.866], [1.726, 8.403, 5.386], [6.353, 4.672, 10.244], [1.096, 9.805, 7.47], [4.09, 7.516, 8.549], [7.354, 10.024, 5.387], [6.425, 4.552, 11.825], [2.538, 3.042, 9.312], [0.946, 2.795, 9.627], [10.402, 6.494, 5.653], [4.463, 9.849, 24.04], [9.72, 9.844, 24.052], [5.61, 1.096, 24.474], [3.311, 9.806, 20.396], [2.061, 4.607, 20.791], [0.683, 2.844, 22.656], [2.389, 10.076, 18.663], [5.935, 6.348, 22.655], [5.606, 4.599, 24.469], [4.698, 8.348, 20.266], [4.459, 6.346, 24.039], [8.466, 2.845, 22.469], [6.052, 1.313, 18.935], [1.801, 1.096, 22.938], [7.263, 4.562, 20.757], [0.756, 4.575, 19.06], [4.559, 0.912, 20.233], [8.602, 6.164, 20.333], [0.686, 9.846, 22.657], [8.461, 6.348, 22.468], [2.019, 1.037, 20.83], [9.816, 4.477, 20.577], [4.782, 2.909, 18.819], [1.795, 8.095, 22.934], [5.862, 4.684, 18.944], [3.389, 2.846, 20.3], [7.66, 8.073, 20.708], [3.169, 1.101, 24.413], [0.709, 0.993, 19.169], [0.363, 8.091, 24.467], [3.347, 6.369, 20.246], [5.605, 8.097, 24.471], [5.383, 4.605, 16.939], [5.436, 1.015, 17.014], [8.424, 1.097, 24.431], [6.181, 8.025, 18.938], [4.46, 2.846, 24.042], [5.669, 8.628, 17.097], [3.208, 6.343, 22.45], [9.784, 1.133, 20.691], [1.797, 4.594, 22.935], [3.214, 9.857, 22.452], [5.566, 4.152, 14.192], [5.941, 9.849, 22.66], [8.655, 2.84, 20.358], [9.973, 2.648, 18.786], [3.166, 4.598, 24.408], [9.717, 2.842, 24.052], [0.68, 6.343, 22.652], [3.918, 2.119, 14.778], [8.42, 8.097, 24.425], [7.051, 4.597, 22.951], [0.362, 4.593, 24.47], [2.47, 8.253, 16.243], [3.213, 2.844, 22.451], [4.527, 4.682, 20.488], [3.166, 8.098, 24.403], [7.253, 1.237, 20.755], [8.513, 10.01, 20.366], [10.114, 9.592, 19.319], [9.715, 6.342, 24.051], [2.187, 6.061, 18.633], [8.419, 4.596, 24.425], [8.469, 9.854, 22.469], [5.392, 2.934, 15.821], [0.367, 1.094, 24.472], [2.108, 8.065, 20.737], [7.055, 1.098, 22.954], [8.222, 5.881, 13.45], [5.94, 2.847, 22.661], [7.05, 8.098, 22.952], [7.341, 3.0, 18.633], [0.615, 0.298, 17.08], [5.527, 9.901, 14.224], [9.196, 9.733, 15.296], [8.645, 7.862, 11.009], [8.137, 3.395, 13.477], [10.829, 4.308, 17.143], [7.124, 2.132, 15.312], [7.007, 9.932, 18.967], [6.829, 6.824, 15.314], [1.786, 6.019, 14.049], [0.726, 1.409, 12.954], [3.058, 0.078, 16.147], [0.562, 7.083, 11.586], [9.741, 6.896, 15.417], [1.304, 5.13, 12.15], [7.507, 10.183, 11.297], [0.941, 8.099, 18.099], [0.867, 8.275, 14.087], [8.524, 4.679, 15.648], [0.382, 5.004, 15.217], [9.983, 1.882, 15.302], [8.526, 0.812, 17.174], [6.092, 6.079, 13.258], [4.777, 6.473, 18.675], [1.985, 2.743, 18.909], [6.92, 10.262, 15.89], [4.422, 6.823, 16.201], [8.891, 2.994, 16.93], [4.644, 2.665, 12.724], [0.079, 3.899, 13.487]]}, "run_times": ["melt and quench of 2 cells with the learned potential PET-MAD, 64 runs (174 atoms): 2,757 to 5,370 s each on 4 vCPUs (AMD EPYC, Intel Xeon).", "r²SCAN relaxation, 128 runs (174 atoms): 119 to 1,285 s each on 16 vCPUs (AMD EPYC, Intel Xeon).", "HSE06 single point, 3 runs (174 atoms): 583 to 1,109 s each on 16 vCPUs (AMD EPYC, Intel Xeon)."]}